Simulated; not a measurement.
{"formula": "Mo3S4", "space_group": "R-3", "property": "dilute substitutional solute", "of": {"solute": "Bi"}, "method": {"name": "r²SCAN supercell, relaxed in a fixed cell and corrected for its strain", "program": "dft", "known_error": "In pure non-magnetic metals, plain r²SCAN missed 22 measured heats of solution by 0.13 eV on average and up to 0.5, 32 changes of volume by 0.6 Å³ and up to 3.8, with transition metals' the worst, and 18 bindings with a vacancy by 0.07 eV and up to 0.2, and all three heats at saturation were 0.3 to 0.7 eV too high; no compound was checked."}, "notes": ["One atom of Bi took the place of one of S or Mo in a supercell of 56 atoms that repeats every 11.0 Å, and the atoms were relaxed in the fixed cell. Each of three unlike sites was calculated.", "An element's sites are numbered in the order in which the structure lists them."], "values": {"replaces": "S", "site": ["S", "6c", 0, 0, 0.2206], "heat_of_solution_from_its_element_eV": 0.57, "chemical_potential_of_the_replaced_atom_for_that_heat_from_its_element_eV": -1.47, "heat_of_solution_at_saturation_eV": 0.57, "change_of_volume_Å3_per_solute_atom": 3.9}, "structure": {"cell": {"a": 9.243, "c": 10.955}, "sites": [["Mo", "18f", 0.0137, 0.1743, 0.3896], ["S", "6c", 0, 0, 0.2206], ["S", "18f", 0.019, 0.3785, 0.2476]], "relaxed_in": "r²SCAN", "starting_structure": "a measured one from the Crystallography Open Database"}, "ground_state": {"method": "r²SCAN", "program": "dft", "energy_above_hull_meV_per_atom": 51, "magnetic_order": "none"}, "notes_on_the_results": {"notes": ["Its heat of solution on S1 is 0.57 eV, counted from rhombohedral Bi (space group R-3m). By these energies the host lies above a mixture of other phases, and so can't grow in equilibrium. The conditions that those would set stand in for its growth, with a chemical potential, counted from the element at 0 K, of −1.47 eV for S. The heat would be 0.99 eV on S2 and 4.17 eV on Mo. None of the compounds of Bi that were calculated would form first in that growth, so the heat at saturation is the same. The higher the heat at saturation, the less dissolves. The host lies 51 meV per atom above its competing phases of other formulas, and is taken as level with them for the chemical potentials, which is a convention: setting them by the host and some of those phases could move a heat by many times that much.", "With the Bi on S1, relaxing moves the nearest atoms: 3 Mo by 0.01 Å inwards. The Bi ends 0.71 Å off the site, and as nearest neighbours has 3 Mo at 2.99 Å and 6 S at 3.09 to 3.45 Å. By the cell's stress and the host's bulk modulus, each atom of Bi would swell the crystal by 3.9 Å³, or 20% of a mean atom's volume. This state has no moments, and no run started with one on the solute.", "On S2 the Bi would change the volume by +7.1 Å³, ends 0.61 Å off the site, and has 4 Mo at 2.71 to 2.99 Å and 1 S at 2.98 Å. On Mo it would change the volume by +12.5 Å³, ends 0.55 Å off the site, and has 5 S at 2.58 to 2.83 Å and 2 Mo at 2.84 to 2.96 Å.", "No site between the atoms was calculated. Each cell was relaxed again after the Bi had been pushed 0.3 Å off its place, so that no symmetry could hold it. That gained no more than 0.02 eV. A lower form may still have been missed. Zero-point motion and the entropy of vibrations are left out."]}, "run_times": {"this_property": ["Choice of a supercell: 3 s on 16 vCPUs (AMD EPYC).", "r²SCAN single point, 9 runs: from 13 s (14 atoms, 640 k-points) to 4.2 min (56 atoms, 160 k-points) on 16 vCPUs (AMD EPYC), summing to 17 min.", "r²SCAN relaxation in a fixed cell, 9 runs (56 atoms, 3×3×3 k-mesh): from 55 s (12 steps) to 2.1 min (10 steps) on 16 vCPUs (AMD EPYC), summing to 14 min.", "Together these used 8.3 vCPU-hours.", "Its runs, timed or not, include those on the perfect crystal, but not any shared ones behind its elements' energies and its competing phases."]}}